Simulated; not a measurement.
{"formula": "TaVMoFe", "space_group": "F-43m", "property": "magnetic ground state among collinear orders", "method": {"name": "r²SCAN", "program": "dft", "known_error": "On metals of V to Ni other than oxides and halides in our tests, it told rightly whether a magnet has a net moment or is an antiferromagnet in 82 of 96, made strong magnets' net moments 14% too large on average, and gave moments to 13 of 22 that have no magnetic order. Its competing phases and elements may have used any of our builds. Put on one zero, their energies agreed within 0.13 meV per atom in nine of ten, but about one magnetic run in fifty ended in another state."}, "notes": ["The moments are spins alone, and a site's is that within a sphere whose radius is about 0.4 of its atom's shortest bond.", "The values with spin–orbit coupling rest on a further run, with no atom moved and the spins started along c. All the others leave it out.", "The polarisation is averaged over about 0.1 eV.", "Moments that are too large can reverse the polarisation's sign, as they do in iron.", "r²SCAN puts the magnetic metals Cr, Fe and Co too low in energy beside many of their compounds, so one that has been made can seem unstable, most of all where that element is among its competing phases.", "In our tests r²SCAN made most magnetic metals' net moments too large, a few by over half. A weak moment can be several times too large, and even a large one may not be real."], "caution": "Some of these results are doubtful; see the notes after them.", "structure": {"cell": {"a": 6.161}, "sites": [["Ta", "4a", 0, 0, 0], ["V", "4b", 0.5, 0.5, 0.5], ["Mo", "4c", 0.25, 0.25, 0.25], ["Fe", "4d", 0.75, 0.75, 0.75]], "relaxed_in": "r²SCAN", "starting_structure": "a calculated one from the Alexandria database"}, "values": {"magnetic_order": "ferrimagnetic", "kind_of_order_is_decided_in_this_method": true, "net_moment_μB_per_formula_unit": 0.7, "magnetisation_T": 0.14, "site_moments_μB": {"Ta": -0.29, "V": -1.11, "Mo": 0.34, "Fe": 2.24}, "spin_polarisation_at_fermi_level_percent": 14, "with_spin_orbit": {"sizes_of_spin_moments_μB": {"Ta": 0.28, "V": 1.1, "Mo": 0.34, "Fe": 2.24}, "net_spin_moment_μB_per_formula_unit": 0.73}, "without_it_on_the_same_k_points": {"sizes_of_spin_moments_μB": {"Ta": 0.29, "V": 1.1, "Mo": 0.34, "Fe": 2.25}, "net_spin_moment_μB_per_formula_unit": 0.73}, "list_of_orders": [{"order": "the ground state's order (spins opposed in all of the Fe–V pairs at 2.67 Å and none of the Fe–Fe pairs at 4.36 Å)", "energy_meV_per_magnetic_atom": 0}, {"order": "spins opposed in 2/3 of the Fe–Fe pairs at 4.36 Å (no moment on V and 1.7 μB on Fe)", "energy_meV_per_magnetic_atom": 38}, {"order": "spins opposed in 3/4 of the Fe–V pairs at 2.67 Å and half of the Fe–Fe pairs at 4.36 Å (0.2 μB on V and 1.0 μB on Fe)", "energy_meV_per_magnetic_atom": 60}]}, "ground_state": {"method": "r²SCAN", "program": "dft", "energy_above_hull_meV_per_atom": 131}, "notes_on_the_results": {"notes": ["By their coarse meshes of k-points, the list's energies can be several meV off.", "Spins are opposed in all of the Fe–V pairs at 2.67 Å.", "This is the lowest state found from 14 collinear starts. The list's distances and energies, per V or Fe atom, are from rougher runs with fewer k-points, on the structure relaxed from parallel spins. Some spins of a parallel start turned over by themselves, so there is no relaxed parallel state to compare with. The list leaves out the state without moments, which lies at +65."]}}